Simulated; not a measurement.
{"formula": "Sb2O3", "space_group": "Fd-3m", "property": "relaxed structure and ground state", "method": {"name": "optB88-vdW", "program": "VASP 6.6.1", "in_general": "The crystal is relaxed with density functional theory in VASP, a plane-wave PAW code, using optB88-vdW, a nonlocal van der Waals functional, with spin. DFT starts from a learned potential's guess (PET-MAD or PET-OMat) where that lies near the starting structure, and from the starting structure too where the guess goes far. A few collinear magnetic orders are tried wherever a moment survives, and the relaxation keeps the starting symmetry unless such an order lowers it. All this is at 0 K, for perfectly ordered crystals, without zero-point energy, spin–orbit coupling or a Hubbard U. VASP gives the energies, forces and stresses, and our own optimiser moves the atoms and the cell, with the stress corrected for the finite cutoff."}, "values": {"volume_Å3_per_atom": 17.64, "density_g_per_cm3": 5.49, "formation_energy_eV_per_atom": -1.443, "band_gap_eV": 3.12, "least_direct_gap_eV": 3.36, "magnetic_order": "none"}, "structure": {"origin_choice": 2, "cell": {"a": 11.217}, "sites": [["Sb", "32e", 0.2409, 0.2409, 0.2409], ["O", "48f", 0.3144, 0.125, 0.125]], "relaxed_in": "optB88-vdW", "starting_structure": "a measured one from the Crystallography Open Database", "before_relaxation": {"space_group": "Fd-3m", "origin_choice": 2, "cell": {"a": 11.152}, "sites": [["Sb", "32e", 0.2397, 0.2397, 0.2397], ["O", "48f", 0.3113, 0.125, 0.125]]}}, "measured": ["Measured at an unlisted temperature: a = 11.152 Å (Svensson, Acta Crystallographica B, 1975; COD 9007609). The relaxed volume is 1.8% larger. In the measured cell, the relaxed fractional coordinates put every atom within 0.04 Å of its measured place."], "notes_on_the_results": {"notes": ["Relaxed Sb₂O₃: space group Fd-3m, 20 atoms in the primitive cell, 17.64 Å³ per atom, 5.49 g/cm³", "Neighbours: Sb has 6 O (3 at 2.02 and 3 at 2.91 Å) [SbO₃ trigonal pyramid]. O has 4 Sb (2 at 2.02 and 2 at 2.91 Å, the nearest two 132° apart). The shortest Sb–Sb distance is 3.68 Å.", "The strongest bonds, judged by their lengths, form separate Sb₄O₆ groups, and the shortest contact between those is Sb–O at 2.91 Å.", "Formation energy: −1.443 eV per atom, from rhombohedral Sb (space group R-3m) and O₂ molecules.", "Magnetism: no moments survive from a start with parallel spins.", "Band gap (optB88-vdW): 3.12 eV, indirect, from a point near k = (0.67, 0.67, 0) to Γ. The least direct gap is 3.36 eV, at a point near k = (0.22, 0, 0). Here k is in the reciprocal axes of the conventional cell."]}, "run_times": {"this_calculation": ["VASP, optB88-vdW single point (20 atoms, 16 k-points, spin-polarised, light settings): 62 s on 32 vCPUs (AMD EPYC).", "The learned potential PET-OMat, finite-difference Hessian to precondition DFT's relaxation, 2 runs (20 atoms): 7 to 9 s each on 4 vCPUs (Intel Xeon).", "VASP, optB88-vdW relaxation, 2 runs (20 atoms): 2.9 min (16 k-points, 5 steps) and 3.7 min (4×4×4 k-mesh, 3 steps) on 32 vCPUs (AMD EPYC).", "VASP, optB88-vdW single point with band energies (20 atoms, 3×3×3 k-mesh, bands at 48 k-points): 4.6 min on 32 vCPUs (AMD EPYC).", "Together these used 6.5 vCPU-hours."]}}